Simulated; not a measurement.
{"formula": "C18H14N2O2S2", "space_group": "P2_1/c", "property": "electric field gradients and quadrupole couplings", "method": {"name": "r²SCAN+rVV10", "program": "dft", "known_error": "In our tests on 74 crystals, 83 quadrupole couplings of various elements lay typically 10% from the measured ones, and within 25% four times in five, though small ones can be far off."}, "notes": ["The gradients are for atoms at rest. Vzz is the tensor's principal value of largest size. A coupling is the size of eQVzz/h, for the isotope's tabulated quadrupole moment Q (Stone, IAEA, INDC(NDS)-0833, 2021). A site's number counts its element's sites in the structure's order.", "Our tests had no ²H, and no ¹⁴N in a molecule. Where water or a CH₃, NH₃ or NH₄ group turns, a measured coupling is an average, and can be far smaller.", "The remaining notes are on the crystal's structure and ground state.", "In a crystal of molecules, the gap in r²SCAN+rVV10 was typically 35 to 45% narrower than by G₀W₀ in our tests."], "caution": "Some of these results are doubtful; see the notes after them.", "values": {"sites": {"C1": {"Vzz_1e21_V_per_m2": 2.88, "asymmetry": 0.09}, "C2": {"Vzz_1e21_V_per_m2": 1.01, "asymmetry": 0.85}, "C3": {"Vzz_1e21_V_per_m2": -2.35, "asymmetry": 0.28}, "C4": {"Vzz_1e21_V_per_m2": 2.03, "asymmetry": 0.25}, "C5": {"Vzz_1e21_V_per_m2": 1.65, "asymmetry": 0.94}, "C6": {"Vzz_1e21_V_per_m2": 4.73, "asymmetry": 0.13}, "C7": {"Vzz_1e21_V_per_m2": -3.59, "asymmetry": 0.02}, "C8": {"Vzz_1e21_V_per_m2": 2.99, "asymmetry": 0.15}, "C9": {"Vzz_1e21_V_per_m2": 2.1, "asymmetry": 0.35}, "H1": {"Vzz_1e21_V_per_m2": 2.71, "asymmetry": 0.09, "isotope": "2H", "quadrupole_coupling_size_MHz": 0.187, "highest_NQR_line_MHz": 0.145}, "H2": {"Vzz_1e21_V_per_m2": 2.82, "asymmetry": 0.09, "isotope": "2H", "quadrupole_coupling_size_MHz": 0.195, "highest_NQR_line_MHz": 0.15}, "H3": {"Vzz_1e21_V_per_m2": 2.84, "asymmetry": 0.08, "isotope": "2H", "quadrupole_coupling_size_MHz": 0.196, "highest_NQR_line_MHz": 0.151}, "H4": {"Vzz_1e21_V_per_m2": 2.71, "asymmetry": 0.09, "isotope": "2H", "quadrupole_coupling_size_MHz": 0.188, "highest_NQR_line_MHz": 0.145}, "H5": {"Vzz_1e21_V_per_m2": 2.6, "asymmetry": 0.09, "isotope": "2H", "quadrupole_coupling_size_MHz": 0.18, "highest_NQR_line_MHz": 0.139}, "H6": {"Vzz_1e21_V_per_m2": 2.86, "asymmetry": 0.04, "isotope": "2H", "quadrupole_coupling_size_MHz": 0.198, "highest_NQR_line_MHz": 0.15}, "H7": {"Vzz_1e21_V_per_m2": 2.88, "asymmetry": 0.07, "isotope": "2H", "quadrupole_coupling_size_MHz": 0.199, "highest_NQR_line_MHz": 0.152}, "O": {"Vzz_1e21_V_per_m2": 16.9, "asymmetry": 0.66, "isotope": "17O", "quadrupole_coupling_size_MHz": 10.5, "highest_NQR_line_MHz": 2.93}, "N": {"Vzz_1e21_V_per_m2": -7.56, "asymmetry": 0.22, "Vzz_axis": "at 56° to its shortest bond (to C)", "isotope": "14N", "quadrupole_coupling_size_MHz": 3.74, "highest_NQR_line_MHz": 3.01}, "S": {"Vzz_1e21_V_per_m2": 16.4, "asymmetry": 0.82, "isotope": "33S", "quadrupole_coupling_size_MHz": 27.5, "highest_NQR_line_MHz": 15.2}}}, "structure": {"cell": {"a": 3.829, "b": 10.384, "c": 18.429, "beta": 92.42}, "sites": [["C", "4e", 0.0629, 0.1277, 0.264], ["C", "4e", 0.0753, 0.5593, 0.9931], ["C", "4e", 0.1031, 0.0165, 0.3833], ["C", "4e", 0.1187, 0.1322, 0.1903], ["C", "4e", 0.1749, 0.0236, 0.3069], ["C", "4e", 0.2358, 0.1289, 0.0419], ["C", "4e", 0.2919, 0.0301, 0.158], ["C", "4e", 0.3545, 0.577, 0.7737], ["C", "4e", 0.4114, 0.574, 0.7004], ["H", "4e", -0.048, 0.1378, 0.0435], ["H", "4e", 0.023, 0.2135, 0.1584], ["H", "4e", 0.079, 0.7064, 0.2122], ["H", "4e", 0.3096, 0.105, 0.9872], ["H", "4e", 0.3585, 0.2195, 0.0596], ["H", "4e", 0.4507, 0.6572, 0.8065], ["H", "4e", 0.4462, 0.1506, 0.8253], ["O", "4e", 0.3575, 0.0243, 0.0867], ["N", "4e", 0.1742, 0.5838, 0.9252], ["S", "4e", 0.0928, 0.6474, 0.0725]], "relaxed_in": "r²SCAN+rVV10", "starting_structure": "a measured one from the Crystallography Open Database"}, "ground_state": {"method": "r²SCAN+rVV10", "program": "dft", "energy_above_hull_meV_per_atom": 234, "magnetic_order": "none"}, "notes_on_the_results": {"notes": ["By Löwdin's projections, N's p orbital along the axis of Vzz holds 1.56 electrons, and the two across it 1.17 each on average. These counts move charge from anions to cations, so they compare only between sites with like neighbours, and to about 0.03 electron. In our tests such counts followed large changes of a gradient, but not always those of about 10%.", "Where the asymmetry is near 1, Vzz's sign and axis say little.", "The remaining notes are on the crystal's structure and ground state.", "Its volume ends 7% smaller than in the measured structure from which it began. The calculation leaves out thermal and zero-point expansion."]}, "run_times": {"this_property": ["r²SCAN+rVV10 single point with electric field gradients (76 atoms, 54 k-points): 32 s on 16 vCPUs (Intel Xeon).", "r²SCAN+rVV10 single point (76 atoms, 54 k-points): 53 s on 16 vCPUs (Intel Xeon).", "Together these used 23 vCPU-minutes."]}}